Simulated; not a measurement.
{"formula": "SrSnSi", "space_group": "C2/m", "property": "Mössbauer parameters", "of": {"nucleus": "119Sn"}, "method": {"name": "r²SCAN", "program": "dft", "known_error": "In our tests its isomer shifts missed 27 measured ones by 0.12 mm/s on average, and its splittings were typically a quarter off, and too large for tin(II)."}, "notes": ["The parameters are for atoms at rest. Velocities are for the γ ray of 23.87 keV. The splitting has the sign of eQVzz, for the excited level's tabulated quadrupole moment Q of −132 mb (Stone, IAEA, INDC(NDS)-0833, 2021).", "The isomer shift is against CaSnO₃ or SnO₂, from the density at the nucleus by a straight line that is fitted to the measured shifts of 27 sites. How well it ranks similar crystals hasn't been tested.", "Spin–orbit coupling is left out, which can move the gradients at and beside Sn. In our tests it moved some heavy elements' by next to nothing, and Bi's in Bi₂Se₃ by over half."], "values": {"sites": {"Sn": {"isomer_shift_mm_per_s": 2.03, "quadrupole_splitting_mm_per_s": 1.26, "Vzz_1e21_V_per_m2": -15.2, "asymmetry": 0.08, "Vzz_axis": "at 68° to its shortest bond (to Si)"}}}, "structure": {"cell": {"a": 12.138, "b": 4.201, "c": 6.866, "beta": 97.96}, "sites": [["Sr", "4i", 0.1733, 0, 0.2094], ["Sn", "4i", 0.0947, 0, 0.6646], ["Si", "4i", 0.4299, 0, 0.1062]], "relaxed_in": "r²SCAN", "starting_structure": "a calculated one from the Alexandria database"}, "ground_state": {"method": "r²SCAN", "program": "dft", "energy_above_hull_meV_per_atom": 56, "magnetic_order": "none"}, "notes_on_the_results": {"notes": ["By Löwdin's projections, Sn's valence shell holds 1.34 s and 2.72 p electrons, of which the p orbital along the axis of Vzz holds 1.10 electrons, and the two across it 0.81 each on average. These counts move charge from anions to cations, so they compare only between sites with like neighbours, and to about 0.03 electron. In our tests such counts followed large changes of a gradient, but not always those of about 10%. In a few test crystals an s electron was worth about +3.6 mm/s of shift, and a p electron −0.4."]}, "run_times": {"this_property": ["r²SCAN single point with electric field gradients, 2 runs (6 atoms): 9 s (1,120 k-points) and 18 s (2,400 k-points) on 16 vCPUs (AMD EPYC).", "r²SCAN single point (6 atoms, 560 k-points): 29 s on 4 vCPUs (AMD EPYC).", "Together these used 9.1 vCPU-minutes."]}}